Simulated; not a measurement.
{"formula": "KNaRuF6", "space_group": "P-31c", "property": "a calculation that gave no result", "of": {"calculation": "magnetocrystalline anisotropy", "settings": {"functional": "r2SCAN", "self-consistent": false}}, "method": {"name": "magnetocrystalline anisotropy, for the crystal as relaxed in r²SCAN", "program": "dft"}, "notes": ["The remaining notes are on the crystal's structure and ground state.", "r²SCAN can choose the wrong magnetic order, or give one to a crystal that really has none."], "caution": "The crystal's structure or ground state is in some doubt; see the notes after the results.", "structure": {"cell": {"a": 5.656, "c": 10.941}, "sites": [["K", "2b", 0, 0, 0], ["Na", "2c", "1/3", "2/3", 0.25], ["Ru", "2d", "2/3", "1/3", 0.25], ["F", "12i", 0.0487, 0.391, 0.6496]], "relaxed_in": "r²SCAN", "starting_structure": "a calculated one from the Alexandria database"}, "ground_state": {"method": "r²SCAN", "program": "dft", "energy_above_hull_meV_per_atom": 21, "magnetic_order": "ferromagnetic", "kind_of_order_is_decided_in_this_method": false}, "notes_on_the_results": {"notes": ["The anisotropy is not settled, since second variation couldn't be solved, and self-consistent runs alone aren't made for an order of so low a symmetry. The finest k-mesh has 75 points, with a smearing of 0.05 eV.", "The remaining notes are on the crystal's structure and ground state.", "The magnetic order is undecided, since the lowest states are too close to rank with confidence.", "A distortion to a lower symmetry strains the crystal by up to 0.8% and shifts atoms by up to 0.03 Å, which is averaged out in the structure that is given.", "Without a U, the gap in r²SCAN of a compound with moments on an open d shell can be several times too narrow.", "The ground state leaves out spin–orbit coupling, which is strong on Ru, and can change or remove the moments, and with them the order and any gap."]}, "run_times": {"this_calculation": ["r²SCAN single point with force-theorem magnetic anisotropy, stopped by an error (18 atoms, 75 k-points, spin-polarised): 59 s on 16 vCPUs (Intel Xeon).", "r²SCAN single point (18 atoms, 75 k-points, spin-polarised): 22 s on 16 vCPUs (Intel Xeon).", "pymatgen, Ewald sums of magnetic dipoles: 1 s on 4 vCPUs (AMD EPYC).", "Together these used 22 vCPU-minutes."]}}